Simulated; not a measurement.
{"formula": "CaSnP4O12", "space_group": "C2/c", "property": "infrared spectrum", "method": {"name": "r²SCAN, from the harmonic vibrations at Γ and the Born charges", "program": "dft", "known_error": "In our tests of r²SCAN on 200 measured infrared and Raman lines of 41 crystals, half of the frequencies were within 1.6% and nine in ten within 7%, soft ones worst, but no intensity was compared with a measurement."}, "notes": ["By symmetry, the optical modes are 25Ag + 26Bg, seen in Raman spectra alone; and 27Au + 27Bu, seen in infrared spectra alone.", "Only a few kinds of bond are examined in naming a mode's motion, so it may also stretch others.", "The lines are at their harmonic, transverse frequencies, and a negative one is imaginary. Stability away from Γ wasn't calculated. Intensities are areas, averaged over directions and for a mole of the formula as it's written. A relative one has the largest as 100, and is null where symmetry forbids the line. Brackets give the direction of the field that is absorbed. Only the main shares of the kinetic energy are given.", "The values leave out spin–orbit coupling.", "The remaining notes are on the crystal's structure and ground state.", "The gap in r²SCAN is typically 20 to 30% too narrow, by our tests.", "With spin–orbit coupling a gap in r²SCAN is usually too narrow, so it needn't be nearer the real one than the gap without."], "caution": "Some of these results are doubtful; see the notes after them.", "structure": {"cell": {"a": 12.969, "b": 8.772, "c": 11.064, "beta": 120.56}, "sites": [["Ca", "4e", 0, 0.5277, 0.25], ["Sn", "4c", 0.25, 0.25, 0], ["P", "8f", 0.005, 0.231, 0.4782], ["P", "8f", 0.184, 0.0057, 0.68], ["O", "8f", 0.0321, 0.2687, 0.9164], ["O", "8f", 0.0429, 0.3561, 0.4205], ["O", "8f", 0.1022, 0.1425, 0.1523], ["O", "8f", 0.1069, 0.1029, 0.5397], ["O", "8f", 0.2065, 0.4554, 0.8232], ["O", "8f", 0.1998, 0.0846, 0.8061]], "relaxed_in": "r²SCAN", "starting_structure": "a calculated one from the Materials Project"}, "values": {"infrared_active_lines": 54, "strongest_line_cm-1": null, "as_calculated_for_the_unstable_structure": {"strongest_line_cm-1": 971, "its_intensity_km_per_mol": 1813, "total_intensity_km_per_mol": 14847, "highest_polar_longitudinal_frequency_cm-1": 1336, "lines": [{"frequency_cm-1": -92, "symmetry": "Au (∥ b)", "relative_intensity": 3, "raman_active": false, "kinetic_energy": "O 90%", "motion": "bends P₄O₁₂ groups"}, {"frequency_cm-1": -66, "symmetry": "Bu (⊥ b)", "relative_intensity": 8, "raman_active": false, "kinetic_energy": "O 82%", "motion": "bends P₄O₁₂ groups"}, {"frequency_cm-1": 57, "symmetry": "Bu (⊥ b)", "relative_intensity": 0, "raman_active": false, "kinetic_energy": "O 67%, P 27%", "motion": "shifts P₄O₁₂ groups"}, {"frequency_cm-1": 61, "symmetry": "Au (∥ b)", "relative_intensity": 0, "raman_active": false, "kinetic_energy": "Sn 38%, O 36%, P 21%"}, {"frequency_cm-1": 66, "symmetry": "Ag", "relative_intensity": null, "raman_active": true, "kinetic_energy": "O 69%, P 27%", "motion": "turns P₄O₁₂ groups"}, {"frequency_cm-1": 68, "symmetry": "Au (∥ b)", "relative_intensity": 0, "raman_active": false, "kinetic_energy": "Sn 45%, O 33%, P 21%"}, {"frequency_cm-1": 75, "symmetry": "Bu (⊥ b)", "relative_intensity": 3, "raman_active": false, "kinetic_energy": "Sn 62%, O 29%"}, {"frequency_cm-1": 76, "symmetry": "Bg", "relative_intensity": null, "raman_active": true, "kinetic_energy": "O 67%, P 29%", "motion": "turns P₄O₁₂ groups"}, {"frequency_cm-1": 80, "symmetry": "Au (∥ b)", "relative_intensity": 3, "raman_active": false, "kinetic_energy": "Sn 52%, O 35%"}, {"frequency_cm-1": 84, "symmetry": "Bu (⊥ b)", "relative_intensity": 10, "raman_active": false, "kinetic_energy": "Sn 65%, O 21%"}, {"frequency_cm-1": 86, "symmetry": "Bg", "relative_intensity": null, "raman_active": true, "kinetic_energy": "O 80%, P 20%", "motion": "turns P₄O₁₂ groups"}, {"frequency_cm-1": 92, "symmetry": "Ag", "relative_intensity": null, "raman_active": true, "kinetic_energy": "O 72%, P 23%", "motion": "turns P₄O₁₂ groups"}, {"frequency_cm-1": 96, "symmetry": "Au (∥ b)", "relative_intensity": 2, "raman_active": false, "kinetic_energy": "Sn 45%, O 39%"}, {"frequency_cm-1": 99, "symmetry": "Ag", "relative_intensity": null, "raman_active": true, "kinetic_energy": "O 93%", "motion": "bends P₄O₁₂ groups"}, {"frequency_cm-1": 109, "symmetry": "Bu (⊥ b)", "relative_intensity": 5, "raman_active": false, "kinetic_energy": "O 58%, Sn 33%"}, {"frequency_cm-1": 112, "symmetry": "Bu (⊥ b)", "relative_intensity": 6, "raman_active": false, "kinetic_energy": "Sn 47%, O 41%"}, {"frequency_cm-1": 113, "symmetry": "Bg", "relative_intensity": null, "raman_active": true, "kinetic_energy": "O 90%", "motion": "bends P₄O₁₂ groups"}, {"frequency_cm-1": 122, "symmetry": "Bg", "relative_intensity": null, "raman_active": true, "kinetic_energy": "O 67%, Ca 19%", "motion": "bends P₄O₁₂ groups"}, {"frequency_cm-1": 124, "symmetry": "Au (∥ b)", "relative_intensity": 0, "raman_active": false, "kinetic_energy": "Sn 46%, O 38%"}, {"frequency_cm-1": 132, "symmetry": "Bu (⊥ b)", "relative_intensity": 2, "raman_active": false, "kinetic_energy": "O 66%, Sn 19%", "motion": "bends P₄O₁₂ groups"}, {"frequency_cm-1": 133, "symmetry": "Au (∥ b)", "relative_intensity": 5, "raman_active": false, "kinetic_energy": "O 64%, Sn 28%", "motion": "bends P₄O₁₂ groups"}, {"frequency_cm-1": 134, "symmetry": "Au (∥ b)", "relative_intensity": 0, "raman_active": false, "kinetic_energy": "O 77%", "motion": "bends P₄O₁₂ groups"}, {"frequency_cm-1": 138, "symmetry": "Bg", "relative_intensity": null, "raman_active": true, "kinetic_energy": "O 76%, P 18%", "motion": "turns P₄O₁₂ groups"}, {"frequency_cm-1": 140, "symmetry": "Ag", "relative_intensity": null, "raman_active": true, "kinetic_energy": "O 79%, P 19%", "motion": "turns P₄O₁₂ groups"}, {"frequency_cm-1": 162, "symmetry": "Bg", "relative_intensity": null, "raman_active": true, "kinetic_energy": "O 84%", "motion": "bends P₄O₁₂ groups"}, {"frequency_cm-1": 166, "symmetry": "Ag", "relative_intensity": null, "raman_active": true, "kinetic_energy": "O 86%", "motion": "bends P₄O₁₂ groups"}, {"frequency_cm-1": 188, "symmetry": "Ag", "relative_intensity": null, "raman_active": true, "kinetic_energy": "O 53%, Ca 27%, P 20%"}, {"frequency_cm-1": 191, "symmetry": "Bg", "relative_intensity": null, "raman_active": true, "kinetic_energy": "Ca 50%, O 36%"}, {"frequency_cm-1": 197, "symmetry": "Bu (⊥ b)", "relative_intensity": 5, "raman_active": false, "kinetic_energy": "O 57%, Ca 39%"}, {"frequency_cm-1": 203, "symmetry": "Ag", "relative_intensity": null, "raman_active": true, "kinetic_energy": "O 62%, Ca 29%", "motion": "bends P₄O₁₂ groups"}, {"frequency_cm-1": 215, "symmetry": "Bu (⊥ b)", "relative_intensity": 22, "raman_active": false, "kinetic_energy": "Ca 77%"}, {"frequency_cm-1": 227, "symmetry": "Au (∥ b)", "relative_intensity": 11, "raman_active": false, "kinetic_energy": "O 56%, Ca 38%"}, {"frequency_cm-1": 236, "symmetry": "Ag", "relative_intensity": null, "raman_active": true, "kinetic_energy": "O 68%, P 19%", "motion": "bends P₄O₁₂ groups"}, {"frequency_cm-1": 243, "symmetry": "Bg", "relative_intensity": null, "raman_active": true, "kinetic_energy": "Ca 59%, O 34%"}, {"frequency_cm-1": 246, "symmetry": "Bg", "relative_intensity": null, "raman_active": true, "kinetic_energy": "O 56%, Ca 29%, P 15%", "motion": "bends P₄O₁₂ groups"}, {"frequency_cm-1": 263, "symmetry": "Au (∥ b)", "relative_intensity": 4, "raman_active": false, "kinetic_energy": "O 66%, Ca 29%", "motion": "bends P₄O₁₂ groups"}, {"frequency_cm-1": 264, "symmetry": "Bu (⊥ b)", "relative_intensity": 4, "raman_active": false, "kinetic_energy": "O 77%, Ca 20%", "motion": "bends P₄O₁₂ groups"}, {"frequency_cm-1": 265, "symmetry": "Au (∥ b)", "relative_intensity": 0, "raman_active": false, "kinetic_energy": "O 95%", "motion": "bends P₄O₁₂ groups"}, {"frequency_cm-1": 271, "symmetry": "Bu (⊥ b)", "relative_intensity": 7, "raman_active": false, "kinetic_energy": "O 79%, Ca 16%", "motion": "bends P₄O₁₂ groups"}, {"frequency_cm-1": 298, "symmetry": "Bg", "relative_intensity": null, "raman_active": true, "kinetic_energy": "O 85%", "motion": "bends P₄O₁₂ groups"}, {"frequency_cm-1": 304, "symmetry": "Bu (⊥ b)", "relative_intensity": 0, "raman_active": false, "kinetic_energy": "O 91%", "motion": "bends P₄O₁₂ groups"}, {"frequency_cm-1": 306, "symmetry": "Ag", "relative_intensity": null, "raman_active": true, "kinetic_energy": "O 83%", "motion": "bends P₄O₁₂ groups"}, {"frequency_cm-1": 309, "symmetry": "Au (∥ b)", "relative_intensity": 7, "raman_active": false, "kinetic_energy": "O 90%", "motion": "bends P₄O₁₂ groups"}, {"frequency_cm-1": 321, "symmetry": "Ag", "relative_intensity": null, "raman_active": true, "kinetic_energy": "O 89%", "motion": "bends P₄O₁₂ groups"}, {"frequency_cm-1": 328, "symmetry": "Bu (⊥ b)", "relative_intensity": 2, "raman_active": false, "kinetic_energy": "O 89%", "motion": "bends P₄O₁₂ groups"}, {"frequency_cm-1": 329, "symmetry": "Au (∥ b)", "relative_intensity": 1, "raman_active": false, "kinetic_energy": "O 89%", "motion": "bends P₄O₁₂ groups"}, {"frequency_cm-1": 330, "symmetry": "Bg", "relative_intensity": null, "raman_active": true, "kinetic_energy": "O 82%", "motion": "bends P₄O₁₂ groups"}, {"frequency_cm-1": 351, "symmetry": "Ag", "relative_intensity": null, "raman_active": true, "kinetic_energy": "O 82%, P 17%", "motion": "bends P₄O₁₂ groups"}, {"frequency_cm-1": 363, "symmetry": "Bg", "relative_intensity": null, "raman_active": true, "kinetic_energy": "O 76%, P 22%", "motion": "bends P₄O₁₂ groups"}, {"frequency_cm-1": 369, "symmetry": "Au (∥ b)", "relative_intensity": 2, "raman_active": false, "kinetic_energy": "O 94%", "motion": "bends P₄O₁₂ groups"}, {"frequency_cm-1": 370, "symmetry": "Bu (⊥ b)", "relative_intensity": 2, "raman_active": false, "kinetic_energy": "O 92%", "motion": "bends P₄O₁₂ groups"}, {"frequency_cm-1": 385, "symmetry": "Bg", "relative_intensity": null, "raman_active": true, "kinetic_energy": "O 79%, P 17%", "motion": "bends P₄O₁₂ groups"}, {"frequency_cm-1": 387, "symmetry": "Ag", "relative_intensity": null, "raman_active": true, "kinetic_energy": "O 78%, P 18%", "motion": "bends P₄O₁₂ groups"}, {"frequency_cm-1": 437, "symmetry": "Au (∥ b)", "relative_intensity": 1, "raman_active": false, "kinetic_energy": "O 79%, P 21%", "motion": "bends P₄O₁₂ groups"}, {"frequency_cm-1": 437, "symmetry": "Bg", "relative_intensity": null, "raman_active": true, "kinetic_energy": "O 74%, P 25%", "motion": "bends P₄O₁₂ groups"}, {"frequency_cm-1": 440, "symmetry": "Ag", "relative_intensity": null, "raman_active": true, "kinetic_energy": "O 54%, P 46%", "motion": "bends P₄O₁₂ groups"}, {"frequency_cm-1": 440, "symmetry": "Bg", "relative_intensity": null, "raman_active": true, "kinetic_energy": "O 65%, P 35%", "motion": "bends P₄O₁₂ groups"}, {"frequency_cm-1": 441, "symmetry": "Bu (⊥ b)", "relative_intensity": 5, "raman_active": false, "kinetic_energy": "O 77%, P 21%", "motion": "bends P₄O₁₂ groups"}, {"frequency_cm-1": 444, "symmetry": "Ag", "relative_intensity": null, "raman_active": true, "kinetic_energy": "O 87%", "motion": "bends P₄O₁₂ groups"}, {"frequency_cm-1": 454, "symmetry": "Bu (⊥ b)", "relative_intensity": 4, "raman_active": false, "kinetic_energy": "O 69%, P 29%", "motion": "bends P₄O₁₂ groups"}, {"frequency_cm-1": 457, "symmetry": "Au (∥ b)", "relative_intensity": 15, "raman_active": false, "kinetic_energy": "O 69%, P 31%", "motion": "bends P₄O₁₂ groups"}, {"frequency_cm-1": 485, "symmetry": "Ag", "relative_intensity": null, "raman_active": true, "kinetic_energy": "O 69%, P 31%", "motion": "bends P₄O₁₂ groups"}, {"frequency_cm-1": 500, "symmetry": "Bu (⊥ b)", "relative_intensity": 38, "raman_active": false, "kinetic_energy": "O 66%, P 32%", "motion": "bends P₄O₁₂ groups"}, {"frequency_cm-1": 509, "symmetry": "Bg", "relative_intensity": null, "raman_active": true, "kinetic_energy": "O 71%, P 26%", "motion": "bends P₄O₁₂ groups"}, {"frequency_cm-1": 522, "symmetry": "Au (∥ b)", "relative_intensity": 5, "raman_active": false, "kinetic_energy": "O 69%, P 30%", "motion": "bends P₄O₁₂ groups"}, {"frequency_cm-1": 531, "symmetry": "Au (∥ b)", "relative_intensity": 17, "raman_active": false, "kinetic_energy": "O 70%, P 29%", "motion": "bends P₄O₁₂ groups"}, {"frequency_cm-1": 533, "symmetry": "Bu (⊥ b)", "relative_intensity": 0, "raman_active": false, "kinetic_energy": "O 70%, P 29%", "motion": "bends P₄O₁₂ groups"}, {"frequency_cm-1": 536, "symmetry": "Ag", "relative_intensity": null, "raman_active": true, "kinetic_energy": "O 76%, P 24%", "motion": "bends P₄O₁₂ groups"}, {"frequency_cm-1": 540, "symmetry": "Bg", "relative_intensity": null, "raman_active": true, "kinetic_energy": "O 78%, P 21%", "motion": "bends P₄O₁₂ groups"}, {"frequency_cm-1": 561, "symmetry": "Au (∥ b)", "relative_intensity": 3, "raman_active": false, "kinetic_energy": "O 63%, P 36%", "motion": "bends P₄O₁₂ groups"}, {"frequency_cm-1": 561, "symmetry": "Bu (⊥ b)", "relative_intensity": 2, "raman_active": false, "kinetic_energy": "O 67%, P 32%", "motion": "bends P₄O₁₂ groups"}, {"frequency_cm-1": 563, "symmetry": "Bg", "relative_intensity": null, "raman_active": true, "kinetic_energy": "O 84%, P 16%", "motion": "bends P₄O₁₂ groups"}, {"frequency_cm-1": 569, "symmetry": "Ag", "relative_intensity": null, "raman_active": true, "kinetic_energy": "O 83%, P 16%", "motion": "bends P₄O₁₂ groups"}, {"frequency_cm-1": 653, "symmetry": "Bg", "relative_intensity": null, "raman_active": true, "kinetic_energy": "O 55%, P 45%", "motion": "stretches P–O symmetrically"}, {"frequency_cm-1": 657, "symmetry": "Ag", "relative_intensity": null, "raman_active": true, "kinetic_energy": "O 54%, P 46%", "motion": "stretches P–O symmetrically"}, {"frequency_cm-1": 684, "symmetry": "Au (∥ b)", "relative_intensity": 1, "raman_active": false, "kinetic_energy": "P 64%, O 36%", "motion": "stretches P–O"}, {"frequency_cm-1": 690, "symmetry": "Bu (⊥ b)", "relative_intensity": 18, "raman_active": false, "kinetic_energy": "P 63%, O 37%", "motion": "stretches P–O"}, {"frequency_cm-1": 704, "symmetry": "Bu (⊥ b)", "relative_intensity": 10, "raman_active": false, "kinetic_energy": "P 54%, O 46%", "motion": "stretches P–O"}, {"frequency_cm-1": 709, "symmetry": "Au (∥ b)", "relative_intensity": 5, "raman_active": false, "kinetic_energy": "O 50%, P 50%", "motion": "stretches P–O"}, {"frequency_cm-1": 768, "symmetry": "Ag", "relative_intensity": null, "raman_active": true, "kinetic_energy": "P 73%, O 27%", "motion": "stretches P–O"}, {"frequency_cm-1": 789, "symmetry": "Bg", "relative_intensity": null, "raman_active": true, "kinetic_energy": "P 73%, O 27%", "motion": "stretches P–O"}, {"frequency_cm-1": 897, "symmetry": "Ag", "relative_intensity": null, "raman_active": true, "kinetic_energy": "O 88%", "motion": "stretches P–O antisymmetrically"}, {"frequency_cm-1": 897, "symmetry": "Bg", "relative_intensity": null, "raman_active": true, "kinetic_energy": "O 88%", "motion": "stretches P–O antisymmetrically"}, {"frequency_cm-1": 971, "symmetry": "Bu (⊥ b)", "relative_intensity": 100, "raman_active": false, "kinetic_energy": "O 77%, P 23%", "motion": "stretches P–O"}, {"frequency_cm-1": 983, "symmetry": "Au (∥ b)", "relative_intensity": 37, "raman_active": false, "kinetic_energy": "O 76%, P 24%", "motion": "stretches P–O"}, {"frequency_cm-1": 1008, "symmetry": "Bu (⊥ b)", "relative_intensity": 66, "raman_active": false, "kinetic_energy": "O 76%, P 24%", "motion": "stretches P–O"}, {"frequency_cm-1": 1011, "symmetry": "Au (∥ b)", "relative_intensity": 84, "raman_active": false, "kinetic_energy": "O 75%, P 25%", "motion": "stretches P–O"}, {"frequency_cm-1": 1043, "symmetry": "Ag", "relative_intensity": null, "raman_active": true, "kinetic_energy": "O 69%, P 31%", "motion": "stretches P–O"}, {"frequency_cm-1": 1049, "symmetry": "Bg", "relative_intensity": null, "raman_active": true, "kinetic_energy": "O 77%, P 23%", "motion": "stretches P–O"}, {"frequency_cm-1": 1057, "symmetry": "Ag", "relative_intensity": null, "raman_active": true, "kinetic_energy": "O 98%", "motion": "stretches P–O"}, {"frequency_cm-1": 1064, "symmetry": "Bg", "relative_intensity": null, "raman_active": true, "kinetic_energy": "O 88%", "motion": "stretches P–O"}, {"frequency_cm-1": 1081, "symmetry": "Bu (⊥ b)", "relative_intensity": 15, "raman_active": false, "kinetic_energy": "O 78%, P 22%", "motion": "stretches P–O"}, {"frequency_cm-1": 1087, "symmetry": "Au (∥ b)", "relative_intensity": 0, "raman_active": false, "kinetic_energy": "O 78%, P 22%", "motion": "stretches P–O"}, {"frequency_cm-1": 1094, "symmetry": "Bu (⊥ b)", "relative_intensity": 24, "raman_active": false, "kinetic_energy": "O 79%, P 21%", "motion": "stretches P–O"}, {"frequency_cm-1": 1101, "symmetry": "Au (∥ b)", "relative_intensity": 0, "raman_active": false, "kinetic_energy": "O 81%, P 19%", "motion": "stretches P–O"}, {"frequency_cm-1": 1128, "symmetry": "Bg", "relative_intensity": null, "raman_active": true, "kinetic_energy": "O 67%, P 33%", "motion": "stretches P–O"}, {"frequency_cm-1": 1143, "symmetry": "Ag", "relative_intensity": null, "raman_active": true, "kinetic_energy": "O 66%, P 34%", "motion": "stretches P–O"}, {"frequency_cm-1": 1225, "symmetry": "Au (∥ b)", "relative_intensity": 41, "raman_active": false, "kinetic_energy": "O 54%, P 46%", "motion": "stretches P–O antisymmetrically"}, {"frequency_cm-1": 1226, "symmetry": "Bu (⊥ b)", "relative_intensity": 87, "raman_active": false, "kinetic_energy": "O 55%, P 45%", "motion": "stretches P–O antisymmetrically"}, {"frequency_cm-1": 1242, "symmetry": "Ag", "relative_intensity": null, "raman_active": true, "kinetic_energy": "O 57%, P 43%", "motion": "stretches P–O antisymmetrically"}, {"frequency_cm-1": 1254, "symmetry": "Bu (⊥ b)", "relative_intensity": 90, "raman_active": false, "kinetic_energy": "O 59%, P 41%", "motion": "stretches P–O antisymmetrically"}, {"frequency_cm-1": 1260, "symmetry": "Bg", "relative_intensity": null, "raman_active": true, "kinetic_energy": "O 57%, P 43%", "motion": "stretches P–O antisymmetrically"}, {"frequency_cm-1": 1276, "symmetry": "Ag", "relative_intensity": null, "raman_active": true, "kinetic_energy": "O 58%, P 42%", "motion": "stretches P–O antisymmetrically"}, {"frequency_cm-1": 1284, "symmetry": "Au (∥ b)", "relative_intensity": 34, "raman_active": false, "kinetic_energy": "O 58%, P 42%", "motion": "stretches P–O antisymmetrically"}, {"frequency_cm-1": 1290, "symmetry": "Bg", "relative_intensity": null, "raman_active": true, "kinetic_energy": "O 57%, P 43%", "motion": "stretches P–O antisymmetrically"}]}}, "ground_state": {"method": "r²SCAN", "program": "dft", "energy_above_hull_meV_per_atom": 56, "magnetic_order": "none"}, "notes_on_the_results": {"notes": ["The second strongest line, at 1254 cm⁻¹, is 90% as strong as the strongest, so a small error could make them change places. No line or strength counts as a value, since the structure is unstable.", "The Born charges, as means over directions and each element's atoms, are 2.62 for Ca, 3.48 for Sn, 3.67 for P and −1.73 for O. A line's dipole needn't follow from the mean Born charges, since their principal values run from 2.87 to 4.21 for Sn, from 2.85 to 4.50 for P and from −3.43 to −0.71 for O.", "An imaginary frequency means that in r²SCAN the crystal would distort along that vibration. Moving the atoms along the vibration at 92i cm⁻¹ would lower the space group to C2.", "The remaining notes are on the crystal's structure and ground state.", "The crystal's relaxation moved far from the starting structure."]}, "run_times": {"this_property": ["r²SCAN DFPT Γ-point phonons, permittivity and Born charges with their ground state (36 atoms, 18 k-points, further k-points of its own for the field's response): 2.0 min on 16 vCPUs (Intel Xeon)."]}}